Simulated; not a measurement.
{"series": "A free film of polar orthorhombic (Pca2₁) HfO2 with (111) faces, 5 layers of cations thick, at its crystal's own lattice", "what_changes": "what cancels the polarisation's bound charge", "about": "These values are gathered from the members' own records, and the series may have further members that aren't given here. A pair of members is compared in the methods that have both. The methods disagree on it if two put it in opposite orders, each by more than any stated margin, and it's otherwise too close to tell if one is within that margin. Signs are counted likewise. A percentage is null where the mean size is within the margin. Agreement between methods doesn't show that they're right.", "quantities": [{"quantity": "the film's energy over the compound's usual crystal, in meV per cation", "methods_and_checks": [{"for": ["nothing"], "about": "Single points, in VASP unless another code is named, on r²SCAN+rVV10 structures that the learned potential PET-MAD searched, at 0 K with static nuclei. One-shot HSE06 is HSE06's energy and levels on r²SCAN+rVV10's orbitals, without self-consistency. r²SCAN+rVV10's bare surface energies, as means over Wulff shapes, against 17 measured on oxides, nearly all by calorimetry on powders: 28% off on average (our mark is 25%), and 7 are too large in size; the changes between them are 79% off (mark 50%), and 37 of 49 go the right way. This missed our marks. The measurements disagree too: monoclinic ZrO2 has 3.45 J/m² by its heat of solution (Radha et al., 2009), and 1.93 by that of adsorbing water (Drazin and Castro, 2015). r²SCAN+rVV10's shifts of the outer atoms, against 18 from diffraction on TiO2, Al2O3, MgO and ZnO: 64% off on average (our mark is 40%), and 12 are too large in size; 16 of 18 have the right sign. This missed our marks. A search with twice the effort, from another seed, found a lower form, by over 0.02 J/m², in 0 of 40 bare films that keep their phase. The largest gain was 0.00 J/m², or 0% of their mean surface energy. The records give the forms so found, but a film with no such start may have missed as much."}, {"for": ["1 × (O²⁻ added on the polarisation's positive face and O²⁻ taken off on its negative one)"], "about": "Single points, in VASP unless another code is named, on r²SCAN+rVV10 structures that the learned potential PET-MAD searched, at 0 K with static nuclei. One-shot HSE06 is HSE06's energy and levels on r²SCAN+rVV10's orbitals, without self-consistency. It hasn't been checked against measurements. A search with twice the effort, from another seed, found a lower form, by over 0.02 J/m², in 3 of 34 films with an ending or moved ions that keep their phase. The largest gain was 0.09 J/m², or 8% of their mean surface energy. The records give the forms so found, but a film with no such start may have missed as much."}], "members": [{"member": "nothing", "note": "Its faces have over 11 μC/cm² of uncancelled charge.", "r²SCAN+rVV10": 539.1, "r²SCAN": 482.7, "PBEsol": 458.7, "LDA": 516.4, "one-shot HSE06": 452.2}, {"member": "1 × (O²⁻ added on the polarisation's positive face and O²⁻ taken off on its negative one)", "note": "Its faces have over 11 μC/cm² of uncancelled charge. It seems to have split into two opposed polar domains, so no shift is given.", "r²SCAN+rVV10": 538.8, "r²SCAN": 490.6, "PBEsol": 459.0, "LDA": 509.4, "one-shot HSE06": 470.5}], "agreement": {"margin": 3.0, "all methods": {"on_each_member's_sign": {"agree": 2, "disagree": 0}, "on_each_pair's_order": {"agree": 0, "disagree": 1}}, "r²SCAN against r²SCAN+rVV10": {"on_each_member's_sign": {"agree": 2, "disagree": 0}, "on_each_pair's_order": {"agree": 0, "disagree": 0, "too_close_to_tell": 1}, "mean_difference": -52.3, "mean_absolute_difference_as_percent_of_the_mean_size": 9.7, "mean_absolute_difference_in_changes_between_members_as_percent_of_their_mean_size": null}, "PBEsol against r²SCAN+rVV10": {"on_each_member's_sign": {"agree": 2, "disagree": 0}, "on_each_pair's_order": {"agree": 0, "disagree": 0, "too_close_to_tell": 1}, "mean_difference": -80.1, "mean_absolute_difference_as_percent_of_the_mean_size": 14.9, "mean_absolute_difference_in_changes_between_members_as_percent_of_their_mean_size": null}, "LDA against r²SCAN+rVV10": {"on_each_member's_sign": {"agree": 2, "disagree": 0}, "on_each_pair's_order": {"agree": 0, "disagree": 0, "too_close_to_tell": 1}, "mean_difference": -26.1, "mean_absolute_difference_as_percent_of_the_mean_size": 4.8, "mean_absolute_difference_in_changes_between_members_as_percent_of_their_mean_size": null}, "one-shot HSE06 against r²SCAN+rVV10": {"on_each_member's_sign": {"agree": 2, "disagree": 0}, "on_each_pair's_order": {"agree": 0, "disagree": 0, "too_close_to_tell": 1}, "mean_difference": -77.6, "mean_absolute_difference_as_percent_of_the_mean_size": 14.4, "mean_absolute_difference_in_changes_between_members_as_percent_of_their_mean_size": null}}}, {"quantity": "the film's gap, in eV", "methods_and_checks": [{"for": ["nothing"], "about": "Single points, in VASP unless another code is named, on r²SCAN+rVV10 structures that the learned potential PET-MAD searched, at 0 K with static nuclei. One-shot HSE06 is HSE06's energy and levels on r²SCAN+rVV10's orbitals, without self-consistency. The crystals' ionisation energies in HSE06, one-shot or self-consistent, against 9 from photoemission on oxides and GaN: 7% off on average (our mark is 10%), and 3 are too large in size; the changes between them are 71% off (mark 50%), and 24 of 27 go the right way. This missed our marks. A search with twice the effort, from another seed, found a lower form, by over 0.02 J/m², in 0 of 40 bare films that keep their phase. The largest gain was 0.00 J/m², or 0% of their mean surface energy. The records give the forms so found, but a film with no such start may have missed as much. One-shot gaps are wider than self-consistent ones by 10% in TiO2, 32% in CeO2, and within 5% of them in our other compounds that had both."}, {"for": ["1 × (Cl⁻ added on the polarisation's positive face and H⁺ added on its negative one)", "1 × (F⁻ added on the polarisation's positive face and H⁺ added on its negative one)", "1 × (NH2⁻ added on the polarisation's positive face and H⁺ added on its negative one)", "1 × (O replaced by N on the polarisation's positive face and H⁺ added on its negative one)", "1 × (OH⁻ added on the polarisation's positive face and H⁺ added on its negative one)", "2 × (OH⁻ added on the polarisation's positive face and H⁺ added on its negative one)"], "about": "Single points, in VASP unless another code is named, on r²SCAN+rVV10 structures that the learned potential PET-MAD searched, at 0 K with static nuclei. One-shot HSE06 is HSE06's energy and levels on r²SCAN+rVV10's orbitals, without self-consistency. The crystals' ionisation energies in HSE06, one-shot or self-consistent, against 9 from photoemission on oxides and GaN: 7% off on average (our mark is 10%), and 3 are too large in size; the changes between them are 71% off (mark 50%), and 24 of 27 go the right way. This missed our marks. A search with twice the effort, from another seed, found a lower form, by over 0.02 J/m², in 3 of 34 films with an ending or moved ions that keep their phase. The largest gain was 0.09 J/m², or 8% of their mean surface energy. The records give the forms so found, but a film with no such start may have missed as much. With hydrogen on the faces, the levels depend on which of several nearly tied arrangements is lowest. In 33 of our first 94 watered films with several forms, those within 0.1 eV of each other differed by over 0.5 eV in the vacuum's step, and by up to 1.9 eV, or 30% of an ionisation energy. One-shot gaps are wider than self-consistent ones by 10% in TiO2, 32% in CeO2, and within 5% of them in our other compounds that had both."}, {"for": ["1 × (F⁻ added on the polarisation's positive face and O replaced by F on its negative one)", "1 × (O replaced by N on the polarisation's positive face and O replaced by F on its negative one)", "1 × (O²⁻ added on the polarisation's positive face and O²⁻ taken off on its negative one)", "2 × (F⁻ added on the polarisation's positive face and O replaced by F on its negative one)"], "about": "Single points, in VASP unless another code is named, on r²SCAN+rVV10 structures that the learned potential PET-MAD searched, at 0 K with static nuclei. One-shot HSE06 is HSE06's energy and levels on r²SCAN+rVV10's orbitals, without self-consistency. The crystals' ionisation energies in HSE06, one-shot or self-consistent, against 9 from photoemission on oxides and GaN: 7% off on average (our mark is 10%), and 3 are too large in size; the changes between them are 71% off (mark 50%), and 24 of 27 go the right way. This missed our marks. A search with twice the effort, from another seed, found a lower form, by over 0.02 J/m², in 3 of 34 films with an ending or moved ions that keep their phase. The largest gain was 0.09 J/m², or 8% of their mean surface energy. The records give the forms so found, but a film with no such start may have missed as much. One-shot gaps are wider than self-consistent ones by 10% in TiO2, 32% in CeO2, and within 5% of them in our other compounds that had both."}], "members": [{"member": "nothing", "note": "Its faces have over 11 μC/cm² of uncancelled charge.", "r²SCAN+rVV10": 2.82, "one-shot HSE06": 3.99}, {"member": "1 × (Cl⁻ added on the polarisation's positive face and H⁺ added on its negative one)", "r²SCAN+rVV10": 4.22, "one-shot HSE06": 5.41}, {"member": "1 × (F⁻ added on the polarisation's positive face and H⁺ added on its negative one)", "r²SCAN+rVV10": 4.64, "one-shot HSE06": 5.89}, {"member": "1 × (F⁻ added on the polarisation's positive face and O replaced by F on its negative one)", "r²SCAN+rVV10": 4.67, "one-shot HSE06": 5.92}, {"member": "1 × (NH2⁻ added on the polarisation's positive face and H⁺ added on its negative one)", "r²SCAN+rVV10": 4.36, "one-shot HSE06": 5.54}, {"member": "1 × (O replaced by N on the polarisation's positive face and H⁺ added on its negative one)", "r²SCAN+rVV10": 4.59, "one-shot HSE06": 5.67}, {"member": "1 × (O replaced by N on the polarisation's positive face and O replaced by F on its negative one)", "r²SCAN+rVV10": 4.59, "one-shot HSE06": 5.67}, {"member": "1 × (OH⁻ added on the polarisation's positive face and H⁺ added on its negative one)", "r²SCAN+rVV10": 4.45, "one-shot HSE06": 5.69}, {"member": "1 × (O²⁻ added on the polarisation's positive face and O²⁻ taken off on its negative one)", "note": "Its faces have over 11 μC/cm² of uncancelled charge. It seems to have split into two opposed polar domains, so no shift is given.", "r²SCAN+rVV10": 3.94, "one-shot HSE06": 4.97}, {"member": "2 × (F⁻ added on the polarisation's positive face and O replaced by F on its negative one)", "note": "It has left its phase, as it was cut.", "r²SCAN+rVV10": 4.64, "one-shot HSE06": 5.84}, {"member": "2 × (OH⁻ added on the polarisation's positive face and H⁺ added on its negative one)", "note": "It has left its phase, as it was cut.", "r²SCAN+rVV10": 4.53, "one-shot HSE06": 5.43}], "agreement": {"margin": 0.05, "one-shot HSE06 against r²SCAN+rVV10": {"on_each_member's_sign": {"agree": 11, "disagree": 0}, "on_each_pair's_order": {"agree": 42, "disagree": 2, "too_close_to_tell": 11}, "mean_difference": 1.14, "mean_absolute_difference_as_percent_of_the_mean_size": 26.5, "mean_absolute_difference_in_changes_between_members_as_percent_of_their_mean_size": 24.2}}}, {"quantity": "the crystal's ionisation energy through the film's faces, as their mean, in eV", "methods_and_checks": [{"for": ["nothing"], "about": "Single points, in VASP unless another code is named, on r²SCAN+rVV10 structures that the learned potential PET-MAD searched, at 0 K with static nuclei. One-shot HSE06 is HSE06's energy and levels on r²SCAN+rVV10's orbitals, without self-consistency. The crystals' ionisation energies in HSE06, one-shot or self-consistent, against 9 from photoemission on oxides and GaN: 7% off on average (our mark is 10%), and 3 are too large in size; the changes between them are 71% off (mark 50%), and 24 of 27 go the right way. This missed our marks. A search with twice the effort, from another seed, found a lower form, by over 0.02 J/m², in 0 of 40 bare films that keep their phase. The largest gain was 0.00 J/m², or 0% of their mean surface energy. The records give the forms so found, but a film with no such start may have missed as much. One-shot gaps are wider than self-consistent ones by 10% in TiO2, 32% in CeO2, and within 5% of them in our other compounds that had both."}, {"for": ["1 × (Cl⁻ added on the polarisation's positive face and H⁺ added on its negative one)", "1 × (F⁻ added on the polarisation's positive face and H⁺ added on its negative one)", "1 × (NH2⁻ added on the polarisation's positive face and H⁺ added on its negative one)", "1 × (O replaced by N on the polarisation's positive face and H⁺ added on its negative one)", "1 × (OH⁻ added on the polarisation's positive face and H⁺ added on its negative one)", "2 × (OH⁻ added on the polarisation's positive face and H⁺ added on its negative one)"], "about": "Single points, in VASP unless another code is named, on r²SCAN+rVV10 structures that the learned potential PET-MAD searched, at 0 K with static nuclei. One-shot HSE06 is HSE06's energy and levels on r²SCAN+rVV10's orbitals, without self-consistency. The crystals' ionisation energies in HSE06, one-shot or self-consistent, against 9 from photoemission on oxides and GaN: 7% off on average (our mark is 10%), and 3 are too large in size; the changes between them are 71% off (mark 50%), and 24 of 27 go the right way. This missed our marks. A search with twice the effort, from another seed, found a lower form, by over 0.02 J/m², in 3 of 34 films with an ending or moved ions that keep their phase. The largest gain was 0.09 J/m², or 8% of their mean surface energy. The records give the forms so found, but a film with no such start may have missed as much. With hydrogen on the faces, the levels depend on which of several nearly tied arrangements is lowest. In 33 of our first 94 watered films with several forms, those within 0.1 eV of each other differed by over 0.5 eV in the vacuum's step, and by up to 1.9 eV, or 30% of an ionisation energy. One-shot gaps are wider than self-consistent ones by 10% in TiO2, 32% in CeO2, and within 5% of them in our other compounds that had both."}, {"for": ["1 × (F⁻ added on the polarisation's positive face and O replaced by F on its negative one)", "1 × (O replaced by N on the polarisation's positive face and O replaced by F on its negative one)", "1 × (O²⁻ added on the polarisation's positive face and O²⁻ taken off on its negative one)", "2 × (F⁻ added on the polarisation's positive face and O replaced by F on its negative one)"], "about": "Single points, in VASP unless another code is named, on r²SCAN+rVV10 structures that the learned potential PET-MAD searched, at 0 K with static nuclei. One-shot HSE06 is HSE06's energy and levels on r²SCAN+rVV10's orbitals, without self-consistency. The crystals' ionisation energies in HSE06, one-shot or self-consistent, against 9 from photoemission on oxides and GaN: 7% off on average (our mark is 10%), and 3 are too large in size; the changes between them are 71% off (mark 50%), and 24 of 27 go the right way. This missed our marks. A search with twice the effort, from another seed, found a lower form, by over 0.02 J/m², in 3 of 34 films with an ending or moved ions that keep their phase. The largest gain was 0.09 J/m², or 8% of their mean surface energy. The records give the forms so found, but a film with no such start may have missed as much. One-shot gaps are wider than self-consistent ones by 10% in TiO2, 32% in CeO2, and within 5% of them in our other compounds that had both."}], "members": [{"member": "nothing", "note": "Its faces have over 11 μC/cm² of uncancelled charge."}, {"member": "1 × (Cl⁻ added on the polarisation's positive face and H⁺ added on its negative one)", "r²SCAN+rVV10": 7.23, "one-shot HSE06": 7.98}, {"member": "1 × (F⁻ added on the polarisation's positive face and H⁺ added on its negative one)", "r²SCAN+rVV10": 7.23, "one-shot HSE06": 7.98}, {"member": "1 × (F⁻ added on the polarisation's positive face and O replaced by F on its negative one)", "r²SCAN+rVV10": 7.61, "one-shot HSE06": 8.36}, {"member": "1 × (NH2⁻ added on the polarisation's positive face and H⁺ added on its negative one)", "r²SCAN+rVV10": 6.59, "one-shot HSE06": 7.34}, {"member": "1 × (O replaced by N on the polarisation's positive face and H⁺ added on its negative one)", "r²SCAN+rVV10": 6.73, "one-shot HSE06": 7.48}, {"member": "1 × (O replaced by N on the polarisation's positive face and O replaced by F on its negative one)", "r²SCAN+rVV10": 7.11, "one-shot HSE06": 7.87}, {"member": "1 × (OH⁻ added on the polarisation's positive face and H⁺ added on its negative one)", "r²SCAN+rVV10": 6.76, "one-shot HSE06": 7.52}, {"member": "1 × (O²⁻ added on the polarisation's positive face and O²⁻ taken off on its negative one)", "note": "Its faces have over 11 μC/cm² of uncancelled charge. It seems to have split into two opposed polar domains, so no shift is given."}, {"member": "2 × (F⁻ added on the polarisation's positive face and O replaced by F on its negative one)", "note": "It has left its phase, as it was cut."}, {"member": "2 × (OH⁻ added on the polarisation's positive face and H⁺ added on its negative one)", "note": "It has left its phase, as it was cut."}], "agreement": {"margin": 0.05, "one-shot HSE06 against r²SCAN+rVV10": {"on_each_member's_sign": {"agree": 7, "disagree": 0}, "on_each_pair's_order": {"agree": 19, "disagree": 0, "too_close_to_tell": 2}, "mean_difference": 0.753, "mean_absolute_difference_as_percent_of_the_mean_size": 10.7, "mean_absolute_difference_in_changes_between_members_as_percent_of_their_mean_size": 1.1}}}, {"quantity": "the mean surface stress, in N/m", "methods_and_checks": [{"for": ["nothing"], "about": "Single points, in VASP unless another code is named, on r²SCAN+rVV10 structures that the learned potential PET-MAD searched, at 0 K with static nuclei. One-shot HSE06 is HSE06's energy and levels on r²SCAN+rVV10's orbitals, without self-consistency. It hasn't been checked against measurements. A search with twice the effort, from another seed, found a lower form, by over 0.02 J/m², in 0 of 40 bare films that keep their phase. The largest gain was 0.00 J/m², or 0% of their mean surface energy. The records give the forms so found, but a film with no such start may have missed as much."}, {"for": ["1 × (Cl⁻ added on the polarisation's positive face and H⁺ added on its negative one)", "1 × (F⁻ added on the polarisation's positive face and H⁺ added on its negative one)", "1 × (F⁻ added on the polarisation's positive face and O replaced by F on its negative one)", "1 × (NH2⁻ added on the polarisation's positive face and H⁺ added on its negative one)", "1 × (O replaced by N on the polarisation's positive face and H⁺ added on its negative one)", "1 × (O replaced by N on the polarisation's positive face and O replaced by F on its negative one)", "1 × (OH⁻ added on the polarisation's positive face and H⁺ added on its negative one)", "1 × (O²⁻ added on the polarisation's positive face and O²⁻ taken off on its negative one)", "2 × (F⁻ added on the polarisation's positive face and O replaced by F on its negative one)", "2 × (OH⁻ added on the polarisation's positive face and H⁺ added on its negative one)"], "about": "Single points, in VASP unless another code is named, on r²SCAN+rVV10 structures that the learned potential PET-MAD searched, at 0 K with static nuclei. One-shot HSE06 is HSE06's energy and levels on r²SCAN+rVV10's orbitals, without self-consistency. It hasn't been checked against measurements. A search with twice the effort, from another seed, found a lower form, by over 0.02 J/m², in 3 of 34 films with an ending or moved ions that keep their phase. The largest gain was 0.09 J/m², or 8% of their mean surface energy. The records give the forms so found, but a film with no such start may have missed as much."}], "members": [{"member": "nothing", "note": "Its faces have over 11 μC/cm² of uncancelled charge."}, {"member": "1 × (Cl⁻ added on the polarisation's positive face and H⁺ added on its negative one)", "r²SCAN+rVV10": 3.78}, {"member": "1 × (F⁻ added on the polarisation's positive face and H⁺ added on its negative one)", "r²SCAN+rVV10": 3.67}, {"member": "1 × (F⁻ added on the polarisation's positive face and O replaced by F on its negative one)", "r²SCAN+rVV10": 3.75}, {"member": "1 × (NH2⁻ added on the polarisation's positive face and H⁺ added on its negative one)", "r²SCAN+rVV10": 4.12}, {"member": "1 × (O replaced by N on the polarisation's positive face and H⁺ added on its negative one)", "r²SCAN+rVV10": 3.66}, {"member": "1 × (O replaced by N on the polarisation's positive face and O replaced by F on its negative one)", "r²SCAN+rVV10": 3.75}, {"member": "1 × (OH⁻ added on the polarisation's positive face and H⁺ added on its negative one)", "r²SCAN+rVV10": 4.26}, {"member": "1 × (O²⁻ added on the polarisation's positive face and O²⁻ taken off on its negative one)", "note": "Its faces have over 11 μC/cm² of uncancelled charge. It seems to have split into two opposed polar domains, so no shift is given."}, {"member": "2 × (F⁻ added on the polarisation's positive face and O replaced by F on its negative one)", "note": "It has left its phase, as it was cut."}, {"member": "2 × (OH⁻ added on the polarisation's positive face and H⁺ added on its negative one)", "note": "It has left its phase, as it was cut."}]}, {"quantity": "the vacuum's level beside the polarisation's negative face, over that beside its positive one, in eV", "methods_and_checks": [{"for": ["nothing"], "about": "Single points, in VASP unless another code is named, on r²SCAN+rVV10 structures that the learned potential PET-MAD searched, at 0 K with static nuclei. One-shot HSE06 is HSE06's energy and levels on r²SCAN+rVV10's orbitals, without self-consistency. It hasn't been checked against measurements. A search with twice the effort, from another seed, found a lower form, by over 0.02 J/m², in 0 of 40 bare films that keep their phase. The largest gain was 0.00 J/m², or 0% of their mean surface energy. The records give the forms so found, but a film with no such start may have missed as much."}, {"for": ["1 × (Cl⁻ added on the polarisation's positive face and H⁺ added on its negative one)", "1 × (F⁻ added on the polarisation's positive face and H⁺ added on its negative one)", "1 × (NH2⁻ added on the polarisation's positive face and H⁺ added on its negative one)", "1 × (O replaced by N on the polarisation's positive face and H⁺ added on its negative one)", "1 × (OH⁻ added on the polarisation's positive face and H⁺ added on its negative one)", "2 × (OH⁻ added on the polarisation's positive face and H⁺ added on its negative one)"], "about": "Single points, in VASP unless another code is named, on r²SCAN+rVV10 structures that the learned potential PET-MAD searched, at 0 K with static nuclei. One-shot HSE06 is HSE06's energy and levels on r²SCAN+rVV10's orbitals, without self-consistency. It hasn't been checked against measurements. A search with twice the effort, from another seed, found a lower form, by over 0.02 J/m², in 3 of 34 films with an ending or moved ions that keep their phase. The largest gain was 0.09 J/m², or 8% of their mean surface energy. The records give the forms so found, but a film with no such start may have missed as much. With hydrogen on the faces, the levels depend on which of several nearly tied arrangements is lowest. In 33 of our first 94 watered films with several forms, those within 0.1 eV of each other differed by over 0.5 eV in the vacuum's step, and by up to 1.9 eV, or 30% of an ionisation energy."}, {"for": ["1 × (F⁻ added on the polarisation's positive face and O replaced by F on its negative one)", "1 × (O replaced by N on the polarisation's positive face and O replaced by F on its negative one)", "1 × (O²⁻ added on the polarisation's positive face and O²⁻ taken off on its negative one)", "2 × (F⁻ added on the polarisation's positive face and O replaced by F on its negative one)"], "about": "Single points, in VASP unless another code is named, on r²SCAN+rVV10 structures that the learned potential PET-MAD searched, at 0 K with static nuclei. One-shot HSE06 is HSE06's energy and levels on r²SCAN+rVV10's orbitals, without self-consistency. It hasn't been checked against measurements. A search with twice the effort, from another seed, found a lower form, by over 0.02 J/m², in 3 of 34 films with an ending or moved ions that keep their phase. The largest gain was 0.09 J/m², or 8% of their mean surface energy. The records give the forms so found, but a film with no such start may have missed as much."}], "members": [{"member": "nothing", "note": "Its faces have over 11 μC/cm² of uncancelled charge.", "r²SCAN+rVV10": 2.23, "r²SCAN": 2.24, "PBEsol": 2.02, "LDA": 2.02}, {"member": "1 × (Cl⁻ added on the polarisation's positive face and H⁺ added on its negative one)", "r²SCAN+rVV10": -1.41, "r²SCAN": -1.42, "PBEsol": -1.34, "LDA": -1.31}, {"member": "1 × (F⁻ added on the polarisation's positive face and H⁺ added on its negative one)", "r²SCAN+rVV10": -1.43, "r²SCAN": -1.43, "PBEsol": -1.36, "LDA": -1.36}, {"member": "1 × (F⁻ added on the polarisation's positive face and O replaced by F on its negative one)", "r²SCAN+rVV10": -0.65, "r²SCAN": -0.66, "PBEsol": -0.59, "LDA": -0.57}, {"member": "1 × (NH2⁻ added on the polarisation's positive face and H⁺ added on its negative one)", "r²SCAN+rVV10": -0.15, "r²SCAN": -0.15, "PBEsol": -0.12, "LDA": -0.09}, {"member": "1 × (O replaced by N on the polarisation's positive face and H⁺ added on its negative one)", "r²SCAN+rVV10": -0.46, "r²SCAN": -0.46, "PBEsol": -0.46, "LDA": -0.47}, {"member": "1 × (O replaced by N on the polarisation's positive face and O replaced by F on its negative one)", "r²SCAN+rVV10": 0.3, "r²SCAN": 0.3, "PBEsol": 0.29, "LDA": 0.31}, {"member": "1 × (OH⁻ added on the polarisation's positive face and H⁺ added on its negative one)", "r²SCAN+rVV10": -0.48, "r²SCAN": -0.48, "PBEsol": -0.45, "LDA": -0.44}, {"member": "1 × (O²⁻ added on the polarisation's positive face and O²⁻ taken off on its negative one)", "note": "Its faces have over 11 μC/cm² of uncancelled charge. It seems to have split into two opposed polar domains, so no shift is given.", "r²SCAN+rVV10": -0.42, "r²SCAN": -0.42, "PBEsol": -0.38, "LDA": -0.37}, {"member": "2 × (F⁻ added on the polarisation's positive face and O replaced by F on its negative one)", "note": "It has left its phase, as it was cut.", "r²SCAN+rVV10": -0.05, "r²SCAN": -0.05, "PBEsol": -0.05, "LDA": -0.04}, {"member": "2 × (OH⁻ added on the polarisation's positive face and H⁺ added on its negative one)", "note": "It has left its phase, as it was cut.", "r²SCAN+rVV10": -0.07, "r²SCAN": -0.07, "PBEsol": -0.06, "LDA": -0.06}], "agreement": {"margin": 0.05, "all methods": {"on_each_member's_sign": {"agree": 10, "disagree": 0, "too_close_to_tell": 1}, "on_each_pair's_order": {"agree": 49, "disagree": 0, "too_close_to_tell": 6}}, "r²SCAN against r²SCAN+rVV10": {"on_each_member's_sign": {"agree": 10, "disagree": 0, "too_close_to_tell": 1}, "on_each_pair's_order": {"agree": 51, "disagree": 0, "too_close_to_tell": 4}, "mean_difference": -0.000909, "mean_absolute_difference_as_percent_of_the_mean_size": 0.4, "mean_absolute_difference_in_changes_between_members_as_percent_of_their_mean_size": 0.5}, "PBEsol against r²SCAN+rVV10": {"on_each_member's_sign": {"agree": 10, "disagree": 0, "too_close_to_tell": 1}, "on_each_pair's_order": {"agree": 51, "disagree": 0, "too_close_to_tell": 4}, "mean_difference": 0.00818, "mean_absolute_difference_as_percent_of_the_mean_size": 6.9, "mean_absolute_difference_in_changes_between_members_as_percent_of_their_mean_size": 7.1}, "LDA against r²SCAN+rVV10": {"on_each_member's_sign": {"agree": 10, "disagree": 0, "too_close_to_tell": 1}, "on_each_pair's_order": {"agree": 49, "disagree": 0, "too_close_to_tell": 6}, "mean_difference": 0.0191, "mean_absolute_difference_as_percent_of_the_mean_size": 8.5, "mean_absolute_difference_in_changes_between_members_as_percent_of_their_mean_size": 7.9}}}, {"quantity": "the polar shift in the film's middle, as a percentage of the crystal's", "methods_and_checks": [{"for": ["nothing"], "about": "Single points, in VASP unless another code is named, on r²SCAN+rVV10 structures that the learned potential PET-MAD searched, at 0 K with static nuclei. One-shot HSE06 is HSE06's energy and levels on r²SCAN+rVV10's orbitals, without self-consistency. It hasn't been checked against measurements. A search with twice the effort, from another seed, found a lower form, by over 0.02 J/m², in 0 of 40 bare films that keep their phase. The largest gain was 0.00 J/m², or 0% of their mean surface energy. The records give the forms so found, but a film with no such start may have missed as much."}, {"for": ["1 × (Cl⁻ added on the polarisation's positive face and H⁺ added on its negative one)", "1 × (F⁻ added on the polarisation's positive face and H⁺ added on its negative one)", "1 × (NH2⁻ added on the polarisation's positive face and H⁺ added on its negative one)", "1 × (O replaced by N on the polarisation's positive face and H⁺ added on its negative one)", "1 × (OH⁻ added on the polarisation's positive face and H⁺ added on its negative one)", "2 × (OH⁻ added on the polarisation's positive face and H⁺ added on its negative one)"], "about": "Single points, in VASP unless another code is named, on r²SCAN+rVV10 structures that the learned potential PET-MAD searched, at 0 K with static nuclei. One-shot HSE06 is HSE06's energy and levels on r²SCAN+rVV10's orbitals, without self-consistency. It hasn't been checked against measurements. A search with twice the effort, from another seed, found a lower form, by over 0.02 J/m², in 3 of 34 films with an ending or moved ions that keep their phase. The largest gain was 0.09 J/m², or 8% of their mean surface energy. The records give the forms so found, but a film with no such start may have missed as much. With hydrogen on the faces, the levels depend on which of several nearly tied arrangements is lowest. In 33 of our first 94 watered films with several forms, those within 0.1 eV of each other differed by over 0.5 eV in the vacuum's step, and by up to 1.9 eV, or 30% of an ionisation energy."}, {"for": ["1 × (F⁻ added on the polarisation's positive face and O replaced by F on its negative one)", "1 × (O replaced by N on the polarisation's positive face and O replaced by F on its negative one)", "1 × (O²⁻ added on the polarisation's positive face and O²⁻ taken off on its negative one)", "2 × (F⁻ added on the polarisation's positive face and O replaced by F on its negative one)"], "about": "Single points, in VASP unless another code is named, on r²SCAN+rVV10 structures that the learned potential PET-MAD searched, at 0 K with static nuclei. One-shot HSE06 is HSE06's energy and levels on r²SCAN+rVV10's orbitals, without self-consistency. It hasn't been checked against measurements. A search with twice the effort, from another seed, found a lower form, by over 0.02 J/m², in 3 of 34 films with an ending or moved ions that keep their phase. The largest gain was 0.09 J/m², or 8% of their mean surface energy. The records give the forms so found, but a film with no such start may have missed as much."}], "members": [{"member": "nothing", "note": "Its faces have over 11 μC/cm² of uncancelled charge.", "r²SCAN+rVV10": 75.0}, {"member": "1 × (Cl⁻ added on the polarisation's positive face and H⁺ added on its negative one)", "r²SCAN+rVV10": 103.0}, {"member": "1 × (F⁻ added on the polarisation's positive face and H⁺ added on its negative one)", "r²SCAN+rVV10": 103.0}, {"member": "1 × (F⁻ added on the polarisation's positive face and O replaced by F on its negative one)", "r²SCAN+rVV10": 103.0}, {"member": "1 × (NH2⁻ added on the polarisation's positive face and H⁺ added on its negative one)", "r²SCAN+rVV10": 104.0}, {"member": "1 × (O replaced by N on the polarisation's positive face and H⁺ added on its negative one)", "r²SCAN+rVV10": 101.0}, {"member": "1 × (O replaced by N on the polarisation's positive face and O replaced by F on its negative one)", "r²SCAN+rVV10": 101.0}, {"member": "1 × (OH⁻ added on the polarisation's positive face and H⁺ added on its negative one)", "r²SCAN+rVV10": 104.0}, {"member": "1 × (O²⁻ added on the polarisation's positive face and O²⁻ taken off on its negative one)", "note": "Its faces have over 11 μC/cm² of uncancelled charge. It seems to have split into two opposed polar domains, so no shift is given."}, {"member": "2 × (F⁻ added on the polarisation's positive face and O replaced by F on its negative one)", "note": "It has left its phase, as it was cut."}, {"member": "2 × (OH⁻ added on the polarisation's positive face and H⁺ added on its negative one)", "note": "It has left its phase, as it was cut."}]}, {"quantity": "the film's energy over the compound's usual crystal, against free HF and H2O at 0 K, in meV per cation", "methods_and_checks": ["Single points, in VASP unless another code is named, on r²SCAN+rVV10 structures that the learned potential PET-MAD searched, at 0 K with static nuclei. One-shot HSE06 is HSE06's energy and levels on r²SCAN+rVV10's orbitals, without self-consistency. It hasn't been checked against measurements. A search with twice the effort, from another seed, found a lower form, by over 0.02 J/m², in 3 of 34 films with an ending or moved ions that keep their phase. The largest gain was 0.09 J/m², or 8% of their mean surface energy. The records give the forms so found, but a film with no such start may have missed as much."], "members": [{"member": "1 × (F⁻ added on the polarisation's positive face and O replaced by F on its negative one)", "r²SCAN+rVV10": 358.9, "r²SCAN": 308.6, "PBEsol": 297.4, "LDA": 339.8, "one-shot HSE06": 292.3}, {"member": "2 × (F⁻ added on the polarisation's positive face and O replaced by F on its negative one)", "note": "It has left its phase, as it was cut.", "r²SCAN+rVV10": 225.8, "r²SCAN": 189.1, "PBEsol": 184.5, "LDA": 199.6, "one-shot HSE06": 195.0}], "agreement": {"margin": 3.0, "all methods": {"on_each_member's_sign": {"agree": 2, "disagree": 0}, "on_each_pair's_order": {"agree": 1, "disagree": 0}}, "r²SCAN against r²SCAN+rVV10": {"on_each_member's_sign": {"agree": 2, "disagree": 0}, "on_each_pair's_order": {"agree": 1, "disagree": 0}, "mean_difference": -43.5, "mean_absolute_difference_as_percent_of_the_mean_size": 14.9, "mean_absolute_difference_in_changes_between_members_as_percent_of_their_mean_size": 10.2}, "PBEsol against r²SCAN+rVV10": {"on_each_member's_sign": {"agree": 2, "disagree": 0}, "on_each_pair's_order": {"agree": 1, "disagree": 0}, "mean_difference": -51.4, "mean_absolute_difference_as_percent_of_the_mean_size": 17.6, "mean_absolute_difference_in_changes_between_members_as_percent_of_their_mean_size": 15.2}, "LDA against r²SCAN+rVV10": {"on_each_member's_sign": {"agree": 2, "disagree": 0}, "on_each_pair's_order": {"agree": 1, "disagree": 0}, "mean_difference": -22.6, "mean_absolute_difference_as_percent_of_the_mean_size": 7.7, "mean_absolute_difference_in_changes_between_members_as_percent_of_their_mean_size": 5.3}, "one-shot HSE06 against r²SCAN+rVV10": {"on_each_member's_sign": {"agree": 2, "disagree": 0}, "on_each_pair's_order": {"agree": 1, "disagree": 0}, "mean_difference": -48.7, "mean_absolute_difference_as_percent_of_the_mean_size": 16.7, "mean_absolute_difference_in_changes_between_members_as_percent_of_their_mean_size": 26.9}}}, {"quantity": "the energy of the change from the bare film, against free HF and H2O at 0 K, in eV for each pair of charges", "methods_and_checks": ["Single points, in VASP unless another code is named, on r²SCAN+rVV10 structures that the learned potential PET-MAD searched, at 0 K with static nuclei. One-shot HSE06 is HSE06's energy and levels on r²SCAN+rVV10's orbitals, without self-consistency. It hasn't been checked against measurements. A search with twice the effort, from another seed, found a lower form, by over 0.02 J/m², in 3 of 34 films with an ending or moved ions that keep their phase. The largest gain was 0.09 J/m², or 8% of their mean surface energy. The records give the forms so found, but a film with no such start may have missed as much."], "members": [{"member": "1 × (F⁻ added on the polarisation's positive face and O replaced by F on its negative one)", "r²SCAN+rVV10": -3.603, "r²SCAN": -3.481, "PBEsol": -3.225, "LDA": -3.532, "one-shot HSE06": -3.199}, {"member": "2 × (F⁻ added on the polarisation's positive face and O replaced by F on its negative one)", "note": "It has left its phase, as it was cut.", "r²SCAN+rVV10": -3.132, "r²SCAN": -2.936, "PBEsol": -2.741, "LDA": -3.168, "one-shot HSE06": -2.572}], "agreement": {"margin": 0.03, "all methods": {"on_each_member's_sign": {"agree": 2, "disagree": 0}, "on_each_pair's_order": {"agree": 1, "disagree": 0}}, "r²SCAN against r²SCAN+rVV10": {"on_each_member's_sign": {"agree": 2, "disagree": 0}, "on_each_pair's_order": {"agree": 1, "disagree": 0}, "mean_difference": 0.159, "mean_absolute_difference_as_percent_of_the_mean_size": 4.7, "mean_absolute_difference_in_changes_between_members_as_percent_of_their_mean_size": 15.7}, "PBEsol against r²SCAN+rVV10": {"on_each_member's_sign": {"agree": 2, "disagree": 0}, "on_each_pair's_order": {"agree": 1, "disagree": 0}, "mean_difference": 0.385, "mean_absolute_difference_as_percent_of_the_mean_size": 11.4, "mean_absolute_difference_in_changes_between_members_as_percent_of_their_mean_size": 2.8}, "LDA against r²SCAN+rVV10": {"on_each_member's_sign": {"agree": 2, "disagree": 0}, "on_each_pair's_order": {"agree": 1, "disagree": 0}, "mean_difference": 0.0175, "mean_absolute_difference_as_percent_of_the_mean_size": 1.6, "mean_absolute_difference_in_changes_between_members_as_percent_of_their_mean_size": 22.7}, "one-shot HSE06 against r²SCAN+rVV10": {"on_each_member's_sign": {"agree": 2, "disagree": 0}, "on_each_pair's_order": {"agree": 1, "disagree": 0}, "mean_difference": 0.482, "mean_absolute_difference_as_percent_of_the_mean_size": 14.3, "mean_absolute_difference_in_changes_between_members_as_percent_of_their_mean_size": 33.1}}}, {"quantity": "the film's energy over the compound's usual crystal, against free H2O at 0 K, in meV per cation", "methods_and_checks": ["Single points, in VASP unless another code is named, on r²SCAN+rVV10 structures that the learned potential PET-MAD searched, at 0 K with static nuclei. One-shot HSE06 is HSE06's energy and levels on r²SCAN+rVV10's orbitals, without self-consistency. It hasn't been checked against measurements. A search with twice the effort, from another seed, found a lower form, by over 0.02 J/m², in 3 of 34 films with an ending or moved ions that keep their phase. The largest gain was 0.09 J/m², or 8% of their mean surface energy. The records give the forms so found, but a film with no such start may have missed as much."], "members": [{"member": "1 × (OH⁻ added on the polarisation's positive face and H⁺ added on its negative one)", "r²SCAN+rVV10": 404.6, "r²SCAN": 359.1, "PBEsol": 340.1, "LDA": 376.5, "one-shot HSE06": 344.5}, {"member": "2 × (OH⁻ added on the polarisation's positive face and H⁺ added on its negative one)", "note": "It has left its phase, as it was cut.", "r²SCAN+rVV10": 324.4, "r²SCAN": 295.3, "PBEsol": 274.3, "LDA": 282.9, "one-shot HSE06": 299.0}], "agreement": {"margin": 3.0, "all methods": {"on_each_member's_sign": {"agree": 2, "disagree": 0}, "on_each_pair's_order": {"agree": 1, "disagree": 0}}, "r²SCAN against r²SCAN+rVV10": {"on_each_member's_sign": {"agree": 2, "disagree": 0}, "on_each_pair's_order": {"agree": 1, "disagree": 0}, "mean_difference": -37.3, "mean_absolute_difference_as_percent_of_the_mean_size": 10.2, "mean_absolute_difference_in_changes_between_members_as_percent_of_their_mean_size": 20.4}, "PBEsol against r²SCAN+rVV10": {"on_each_member's_sign": {"agree": 2, "disagree": 0}, "on_each_pair's_order": {"agree": 1, "disagree": 0}, "mean_difference": -57.3, "mean_absolute_difference_as_percent_of_the_mean_size": 15.7, "mean_absolute_difference_in_changes_between_members_as_percent_of_their_mean_size": 18.0}, "LDA against r²SCAN+rVV10": {"on_each_member's_sign": {"agree": 2, "disagree": 0}, "on_each_pair's_order": {"agree": 1, "disagree": 0}, "mean_difference": -34.8, "mean_absolute_difference_as_percent_of_the_mean_size": 9.5, "mean_absolute_difference_in_changes_between_members_as_percent_of_their_mean_size": 16.7}, "one-shot HSE06 against r²SCAN+rVV10": {"on_each_member's_sign": {"agree": 2, "disagree": 0}, "on_each_pair's_order": {"agree": 1, "disagree": 0}, "mean_difference": -42.8, "mean_absolute_difference_as_percent_of_the_mean_size": 11.7, "mean_absolute_difference_in_changes_between_members_as_percent_of_their_mean_size": 43.3}}}, {"quantity": "the energy of the change from the bare film, against free H2O at 0 K, in eV for each pair of charges", "methods_and_checks": ["Single points, in VASP unless another code is named, on r²SCAN+rVV10 structures that the learned potential PET-MAD searched, at 0 K with static nuclei. One-shot HSE06 is HSE06's energy and levels on r²SCAN+rVV10's orbitals, without self-consistency. It hasn't been checked against measurements. A search with twice the effort, from another seed, found a lower form, by over 0.02 J/m², in 3 of 34 films with an ending or moved ions that keep their phase. The largest gain was 0.09 J/m², or 8% of their mean surface energy. The records give the forms so found, but a film with no such start may have missed as much."], "members": [{"member": "1 × (OH⁻ added on the polarisation's positive face and H⁺ added on its negative one)", "r²SCAN+rVV10": -2.69, "r²SCAN": -2.473, "PBEsol": -2.371, "LDA": -2.797, "one-shot HSE06": -2.154}, {"member": "2 × (OH⁻ added on the polarisation's positive face and H⁺ added on its negative one)", "note": "It has left its phase, as it was cut.", "r²SCAN+rVV10": -2.147, "r²SCAN": -1.874, "PBEsol": -1.843, "LDA": -2.336, "one-shot HSE06": -1.533}], "agreement": {"margin": 0.03, "all methods": {"on_each_member's_sign": {"agree": 2, "disagree": 0}, "on_each_pair's_order": {"agree": 1, "disagree": 0}}, "r²SCAN against r²SCAN+rVV10": {"on_each_member's_sign": {"agree": 2, "disagree": 0}, "on_each_pair's_order": {"agree": 1, "disagree": 0}, "mean_difference": 0.245, "mean_absolute_difference_as_percent_of_the_mean_size": 10.1, "mean_absolute_difference_in_changes_between_members_as_percent_of_their_mean_size": 10.3}, "PBEsol against r²SCAN+rVV10": {"on_each_member's_sign": {"agree": 2, "disagree": 0}, "on_each_pair's_order": {"agree": 1, "disagree": 0}, "mean_difference": 0.311, "mean_absolute_difference_as_percent_of_the_mean_size": 12.9, "mean_absolute_difference_in_changes_between_members_as_percent_of_their_mean_size": 2.8}, "LDA against r²SCAN+rVV10": {"on_each_member's_sign": {"agree": 2, "disagree": 0}, "on_each_pair's_order": {"agree": 1, "disagree": 0}, "mean_difference": -0.148, "mean_absolute_difference_as_percent_of_the_mean_size": 6.1, "mean_absolute_difference_in_changes_between_members_as_percent_of_their_mean_size": 15.1}, "one-shot HSE06 against r²SCAN+rVV10": {"on_each_member's_sign": {"agree": 2, "disagree": 0}, "on_each_pair's_order": {"agree": 1, "disagree": 0}, "mean_difference": 0.575, "mean_absolute_difference_as_percent_of_the_mean_size": 23.8, "mean_absolute_difference_in_changes_between_members_as_percent_of_their_mean_size": 14.4}}}]}